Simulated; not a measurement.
{"formula": "CeSmN2", "space_group": "R-3m", "property": "orbital make-up of the electronic states", "method": {"name": "r²SCAN, with Löwdin's projections of the states", "program": "our DFT code", "known_error": "In our tests on 61 crystals, our DFT code and VASP agreed within 0.05 eV on a centre and 1 point on a share nine times in ten, but another choice of orbitals often changes a share by 10 to 60% of itself, and typically moves a centre by 0.1 eV, or by 0.3 for an early metal's d and 0.7 for a metal's p."}, "notes": ["Our DFT code projects the states on free atoms' orbitals, made orthogonal by Löwdin's method, and our own script averages over energy, so counts and shares are approximate.", "A shell's centre is the mean energy of the middle 80% of its filled states, over all its element's atoms, and its marks are the means around their 10% and 90% points. Its count includes its share of the bonds, so a formally empty shell has one too.", "What a shell has below the lowest energy that is counted, as in the 2s bands of N, O and F, is left out, so its count can be short.", "Energies are from the Fermi level, and states are counted down to −12 eV. A shell may have gaps between its marks, so its centre is a mean and needn't be a level. Weight in a distant band can pull a mark far out, and the centre too.", "Densities of states are of both spins, and are converged to about 5%, except beside narrow peaks and in dips. Those at the Fermi level are averaged over about 0.1 eV, so beside a steep edge they take in its tail.", "The rest of the states lies in shells that aren't named, such as most elements' outer s, or in no orbital, as between the atoms. Most metals' empty p shells aren't projected on, so their neighbours' counts and shares take in part of that weight.", "The d shells of Ce and Sm are wide enough to take in part of the neighbours' states, so their weight in the filled states and at the Fermi level can be too high.", "These states are calculated without spin–orbit coupling, which would split Ce 4f.", "The remaining notes are on the crystal's structure and ground state.", "Sm is calculated as trivalent, with its 4f electrons held in the core, so their moment and levels are left out. Its PAW file is pslibrary's, regenerated with an added f projector that was set by agreement with VASP.", "r²SCAN leaves the 4f electron of trivalent Ce at the Fermi level, which can make an insulator a metal. A partly filled 4f shell has several states in r²SCAN, and a calculation can end in one that is up to 0.1 eV per atom above the lowest.", "r²SCAN can give a metal moments that are too large, or that the real one lacks, and can choose the wrong order."], "caution": "The crystal's structure or ground state is in some doubt; see the notes after the results.", "structure": {"cell": {"a": 3.577, "c": 17.537}, "sites": [["Ce", "3a", 0, 0, 0], ["Sm", "3b", 0, 0, 0.5], ["N", "6c", 0, 0, 0.2516]], "relaxed_in": "r²SCAN", "starting_structure": "a calculated one from the Alexandria database"}, "values": {"filled_shells": {"Ce 5d": {"electrons_per_atom": 1.6, "centre_eV": -2.97, "lower_mark_eV": -4.1, "upper_mark_eV": -1.2}, "Ce 4f": {"electrons_per_atom": 1.0, "centre_eV": -1.11, "lower_mark_eV": -3.0, "upper_mark_eV": -0.1}, "Sm 5d": {"electrons_per_atom": 1.5, "centre_eV": -2.76, "lower_mark_eV": -4.0, "upper_mark_eV": -0.8}, "N 2p": {"electrons_per_atom": 4.0, "centre_eV": -2.83, "lower_mark_eV": -3.9, "upper_mark_eV": -2.0}}, "states_at_the_fermi_level_per_eV_per_atom": 0.52, "mean_states_per_eV_per_atom_in_ranges_from_the_fermi_level": {"−1.5 to 0 eV": 0.17, "−0.3 to 0 eV": 0.49, "0 to 0.3 eV": 0.56, "0 to 1.5 eV": 1.99}, "shares_at_the_fermi_level_percent": {"Ce 4f": 75, "Sm 5d": 13, "Ce 5d": 8, "N 2p": 3, "the rest": 1}, "states_at_the_fermi_level_per_eV_per_atom_of_its_element": {"Ce 5d": 0.17, "Ce 4f": 1.55, "Sm 5d": 0.27, "N 2p": 0.032}}, "ground_state": {"method": "r²SCAN", "program": "our DFT code", "energy_above_hull_meV_per_atom": 0, "magnetic_order_without_the_4f_moments_of_Sm": "antiferromagnetic", "kind_of_order_is_decided_in_this_method": false}, "notes_on_the_results": {"notes": ["Within 1.5 eV of the Fermi level the density of states, per eV and atom and averaged over about 0.1 eV, is highest (4.07) at +1.20 eV. It stays above half of that from +0.73 to +1.38 eV. Unaveraged, it is under 0.002, as in a gap or a very light band, from about −1.58 to −1.08 eV.", "The remaining notes are on the crystal's structure and ground state.", "The magnetic order is undecided, since the lowest states are too close to rank with confidence."]}, "run_times": {"this_property": ["Our DFT code, r²SCAN single point with density of states (8 atoms, 12×12×12 k-mesh, 21×21×21 k-mesh for the density of states, spin-polarised): 2.0 min on 16 vCPUs (Intel Xeon)."]}}